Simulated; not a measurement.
{"material": "amorphous Si₅₀B₃₉Ge₁₁ oxide", "family": "silicate glasses and oxynitrides", "design": {"base": "Si", "second": "Ge", "second_percent": 11, "third": "B", "third_percent": 39, "fourth": null, "fourth_percent": 0, "nitrogen": 0}, "nominal_atomic_percent": {"B": 13.9, "Ge": 3.92, "O": 64.35, "Si": 17.83}, "method": "The learned potential PET-MAD-S 1.6 cooled 6 melts of about 101 atoms (starting temperature 4000 to 4400 K) at 110 to 120 K/ps, with its pressure corrected to DFT's, to 45% of their starting temperature, and then to 300 K in a few ps. r²SCAN+rVV10 then relaxed each glass's atoms and volume at 0 K. Springs kept the hot anions from pairing. So fast a quench leaves more disorder than a real glass has, and the composition may really crystallise or unmix. VASP then calculated the cells in r²SCAN+rVV10 at one k-point, without spin. A learned potential proposes how the ions follow a strain or a field, and directions in which it slides are pinned. That can leave one cell's modulus a fifth too high. The moduli are Voigt's averages, an upper bound. Neighbours are counted within 1.32 times the cation's usual distance to its three nearest anions, and their means are over the cations. The mean bond length averages each kind of bond's median. The formation energy is from the elements' crystals and molecules, with no correction. The electrons' responses are plain r²SCAN's. The spectrum is of independent electrons on a finer mesh, with the empty bands raised by HSE06's shift. Tauc's line is fitted where α is 30,000 to 200,000 per cm, and no gap is given where it ends well below the cells' lowest transitions. The index is at 633 nm, from ε∞ in a finite field, with that spectrum's dispersion.", "check_against_measurements": {"summary": "Against measurements on dense films and bulk glasses of oxides and oxynitrides, this method's mean error, and its root-mean-square error in a change, were: density 1% low and 5% (45 cases); Young's modulus 18% low and 21% (29 cases); index 1% high and 3% (34 cases); dielectric constant κ 3% low and 37% (76 cases); Tauc gap 13% low and 23% (31 cases, and 1 with no value). Over amorphous materials of all sorts, they were 1% high and 2% for 50 bond lengths, and 1% high and 13% for 53 coordination numbers. No formation energy or thermal conductivity was compared.", "properties": {"density": {"bar": "met", "least_change_taken_as_resolved": "12%"}, "Young's modulus": {"bar": "missed, with an error in a change of 21% (23% among films), against a bar of 11% and 64% for predicting no change", "least_change_taken_as_resolved": "26%"}, "refractive index": {"bar": "missed, with an error in a change of 4.1% among films, against a bar of 3.5% and 19% for predicting no change", "least_change_taken_as_resolved": "7%"}, "dielectric constant κ": {"bar": "missed, with an error in a change of 37% (45% among films), against a bar of 15% and 90% for predicting no change", "least_change_taken_as_resolved": "57%"}, "Tauc gap": {"bar": "missed, with an error in a change of 23%, against a bar of 9% and 39% for predicting no change", "least_change_taken_as_resolved": "26%"}, "mean bond length": {"bar": "missed, with an error in a change of 2.7% among films, against a bar of 2% and 22% for predicting no change", "least_change_taken_as_resolved": "4%"}, "mean coordination number": {"bar": "missed, with an error in a change of 13% (15% among films), against a bar of 10% and 69% for predicting no change", "least_change_taken_as_resolved": "17%"}}}, "density_g_per_cm3": {"mean": 2.32, "standard_error": 0.048, "cells": 6}, "youngs_modulus_gpa": {"mean": 46.652, "standard_error": 2.341, "cells": 6}, "refractive_index": {"mean": 1.503, "standard_error": 0.004, "cells": 4}, "static_dielectric_constant": {"mean": 3.997, "standard_error": 0.042, "cells": 4}, "tauc_gap_ev": {"mean": 6.377, "standard_error": 0.139, "cells": 4}, "mean_coordination": {"mean": 3.611, "standard_error": 0.007, "cells": 6}, "mean_bond_length_angstrom": {"mean": 1.554, "standard_error": 0.001, "cells": 6}, "formation_energy_ev_per_atom": {"mean": -2.659, "standard_error": 0.005, "cells": 6}, "neighbours": {"B": {"O": {"number": 2.988, "median_distance_angstrom": 1.368}}, "Ge": {"O": {"number": 4.0, "median_distance_angstrom": 1.743}}, "O": {"B": {"number": 0.644, "median_distance_angstrom": 1.368}, "Ge": {"number": 0.246, "median_distance_angstrom": 1.743}, "Si": {"number": 1.11, "median_distance_angstrom": 1.62}}, "Si": {"O": {"number": 4.009, "median_distance_angstrom": 1.62}}}, "spectrum": {"note": "Near and below the gap it includes the defect states that so fast a quench leaves.", "photon_energy_ev": [5.4, 5.9, 6.4, 6.9, 7.4, 7.9, 8.4, 8.9, 9.4], "epsilon_2": [0.0, 0.002, 0.009, 0.041, 0.099, 0.251, 0.367, 0.474, 0.705]}, "notes_on_the_results": {"remarks": ["HSE06's highest filled and lowest empty levels at Γ, which may be a defect's, lie 6.84, 5.10, 6.70, 6.56 eV apart in the cells. It puts the six levels on each side of the gap 1.32 eV further apart, on average, than r²SCAN does.", "Tauc's line is fitted to the cells' mean r²SCAN spectrum of independent electrons, raised by that much, where α is 30,000 to 200,000 cm⁻¹. α first reaches 10,000 cm⁻¹ at 7.00 eV and 100,000 cm⁻¹ at 8.70 eV.", "The cells' own indices are 1.495, 1.510, 1.510, 1.497, and those cells' mean density is 2.392 g/cm³."]}, "run_times": ["melt and quench on the learned potential PET-MAD-S 1.6, 6 runs (101 atoms): 9,110 to 13,277 s each on 4 vCPUs (AMD EPYC).", "r²SCAN+rVV10 relaxation in VASP, 6 runs (101 atoms): 341 to 1,080 s each on 16 vCPUs (AMD EPYC, Intel Xeon).", "r²SCAN response to a field in VASP, 4 runs (101 atoms): 912 to 1,961 s each on 16 vCPUs (AMD EPYC, Intel Xeon).", "r²SCAN+rVV10 force constants in VASP, 4 runs (101 atoms): 913 to 1,557 s each on 16 vCPUs (AMD EPYC, Intel Xeon).", "r²SCAN+rVV10 elastic constants in VASP, 6 runs (101 atoms): 1,503 to 2,394 s each on 16 vCPUs (AMD EPYC, Intel Xeon).", "HSE06 levels in VASP, 4 runs (101 atoms): 127 to 172 s each on 16 vCPUs (AMD EPYC, Intel Xeon).", "r²SCAN optical spectrum in VASP, 4 runs (101 atoms): 406 to 581 s each on 16 vCPUs (AMD EPYC, Intel Xeon).", "r²SCAN response to a field in VASP (again, by damped steps, as the Born charges had missed their sum rule), 3 runs (101 atoms): 1,165 to 1,335 s each on 16 vCPUs (Intel Xeon)."]}